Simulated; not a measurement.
{"formula": "MnGaIBr4", "space_group": "P-1", "property": "Bader charges", "method": {"name": "r²SCAN+U+rVV10 (U = 1.7 eV on Mn), with Bader's analysis of the density", "program": "our DFT code", "known_error": "In our tests on over 100 crystals, our DFT code's and VASP's mean charges of an element differed by 0.01 e in the median, and by about 0.3 e at most, in perchlorates, where our DFT code's match a calculation with all the electrons."}, "notes": ["A Bader charge is not an oxidation state: in a salt it's usually smaller, and in an alloy it also counts how the atoms share the space.", "Our own script averages the atoms' charges, and gives any maximum of the density on a bond between two like atoms of a non-metal or metalloid to those atoms.", "The values leave out spin–orbit coupling.", "The remaining notes are on the crystal's structure and ground state.", "In our tests on five chlorides and bromides, the gap in r²SCAN with a U was up to 1.5 eV too narrow.", "r²SCAN+U+rVV10 can choose the wrong magnetic order, or give one to a crystal that really has none."], "structure": {"cell": {"a": 7.045, "b": 7.196, "c": 10.104, "alpha": 77.46, "beta": 72.74, "gamma": 68.27}, "sites": [["Mn", "2i", 0.0502, 0.0473, 0.3034], ["Ga", "2i", 0.3594, 0.8493, 0.8655], ["I", "2i", 0.2424, 0.735, 0.4831], ["Br", "2i", 0.138, 0.661, 0.8829], ["Br", "2i", 0.1926, 0.1558, 0.7451], ["Br", "2i", 0.2997, 0.291, 0.2691], ["Br", "2i", 0.3738, 0.8222, 0.0984]], "relaxed_in": "r²SCAN+U+rVV10 (U = 1.7 eV on Mn)", "starting_structure": "a calculated one from the Alexandria database"}, "values": {"mean_charges_e": {"Mn": 1.29, "Ga": 1.4, "I": -0.57, "Br": -0.53}, "mean_basin_volumes_Å3": {"Mn": 13.1, "Ga": 12.4, "I": 49.4, "Br": 37.3}}, "ground_state": {"method": "r²SCAN+U+rVV10", "program": "our DFT code", "energy_above_hull_meV_per_atom": 33, "magnetic_order": "antiferromagnetic"}, "notes_on_the_results": {"notes": ["The remaining notes are on the crystal's structure and ground state.", "The crystal's relaxation began in space group C2/m with 14 atoms in the primitive cell, and didn't keep that symmetry."]}, "run_times": {"this_property": ["Our DFT code, r²SCAN+U+rVV10 single point with Bader charges (28 atoms, 54 k-points, spin-polarised): 3.0 min on 16 vCPUs (Intel Xeon)."]}}